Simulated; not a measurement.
{"material": "amorphous Si₅₁Al₄₉ oxynitride with 21% N", "family": "silicate, aluminate and oxynitride glasses", "design": {"Al": 49, "Mg": 0, "Sr": 0, "La": 0, "Y": 0, "Sc": 0, "Ta": 0, "Ti": 0, "nitrogen": 21}, "nominal_atomic_percent": {"Si": 19.7, "Al": 18.93, "O": 48.48, "N": 12.89}, "method": "A learned potential (a NEP fitted to r²SCAN) cooled 16 melts of about 400 atoms from 3773 K at 7 K/ps in LAMMPS. Anions were kept from pairing in the melts, and any percentage of N in the name is of the anions. The densities and neighbours are the potential's, at 300 K, over the 16 that stayed amorphous. The mean coordination counts the anions around a cation, which lie within 2.4 Å of Al and 2.1 Å of Si, or 0.1 Å more for nitrogen. The neighbours are counted in the same way. The rest are means over small cells, which the potential quenched faster. r²SCAN in the DFT code relaxed the atoms without spin, in a cell whose volume the potential had set, and HSE06 was run on the result. A gap lies between a cell's highest filled and lowest empty levels at Γ, so tail and defect states count. The formation energy is from the elements' crystals and O₂ and N₂ molecules, with no correction. The quench is many orders of magnitude faster than any real melt's, and the glass has no hydrogen or pores, so a deposited film may be denser or lighter. This composition may crystallise, unmix or lose nitrogen when it is really melted.", "check_against_measurements": {"summary": "This method's density was compared with 56 measurements on bulk silicate, aluminate and oxynitride glasses, of which 23 were new after the potential's last refit. It was 4% low on average and 11% low at worst, in the only glass with Ta, and a change between two glasses was off by 3.7% (root mean square). Only one glass had Ti, and every one with nitrogen also had Mg, Sr, Sc, Y or La. The number density is the same quantity over the known mean mass, so it has the same errors. No deposited film was compared, and nor was any gap, formation energy or coordination number.", "properties": {"density": {"bar": "met", "least_change_taken_as_resolved": "8%"}, "number density": {"bar": "met", "least_change_taken_as_resolved": "8%"}}}, "density_g_per_cm3": {"mean": 2.712, "standard_error": 0.012}, "atoms_per_nm3": {"mean": 80.852, "standard_error": 0.372}, "mean_coordination": {"mean": 4.147, "standard_error": 0.008}, "formation_energy_ev_per_atom": {"mean": -2.55, "standard_error": 0.009}, "r2scan_gap_ev": {"mean": 3.976, "standard_error": 0.071}, "hse06_gap_ev": {"mean": 4.936, "standard_error": 0.067}, "each_glass_density_g_per_cm3": [2.637, 2.689, 2.739, 2.728, 2.73, 2.716, 2.814, 2.694, 2.706, 2.707, 2.633, 2.696, 2.641, 2.778, 2.764, 2.728], "neighbours": {"Al": {"O": {"number": 3.444, "distance_angstrom": 1.826}, "N": {"number": 0.851, "distance_angstrom": 1.897}}, "Si": {"O": {"number": 2.736, "distance_angstrom": 1.644}, "N": {"number": 1.268, "distance_angstrom": 1.724}}}, "small_cells": {"asked": 6, "relaxed": 6, "with_hse06": 6, "whose_relaxation_ended_early": 0, "with_crystalline_order": 0}, "run_times": ["a learned potential's quench at 7 K/ps in LAMMPS, 4 melts to a run, 4 runs (399 to 401 atoms): 5,234 to 6,358 s each on 4 vCPUs (AMD EPYC).", "a learned potential's quench of 6 small cells in LAMMPS (80 atoms): 335 s on 4 vCPUs (AMD EPYC).", "r²SCAN relaxation, 6 runs (78 to 83 atoms): 9 to 57 s each on 16 vCPUs (AMD EPYC, Intel Xeon).", "r²SCAN single point, 6 runs (78 to 83 atoms): 4 to 16 s each on 16 vCPUs (AMD EPYC, Intel Xeon).", "HSE06 single point, 6 runs (78 to 83 atoms): 12 to 31 s each on 16 vCPUs (AMD EPYC, Intel Xeon)."]}